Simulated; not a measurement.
{"formula": "Ba2La3NpN6", "space_group": "C2/m", "property": "Bader charges", "method": {"name": "r²SCAN, with Bader's analysis of the density", "program": "our DFT code", "known_error": "In our tests on over 100 crystals, our DFT code's and VASP's mean charges of an element differed by 0.01 e in the median, and by about 0.3 e at most, in perchlorates, where our DFT code's match a calculation with all the electrons."}, "notes": ["Sites are numbered by element in the order of the structure's list, and are given only where an element's atoms differ by 0.05 e or more.", "A Bader charge is not an oxidation state: in a salt it's usually smaller, and in an alloy it also counts how the atoms share the space.", "Our own script averages the atoms' charges, and gives any maximum of the density on a bond between two like atoms of a non-metal or metalloid to those atoms.", "Electrons between the atoms, as in an electride, count as an atom's unless the density has a maximum there.", "The values leave out spin–orbit coupling.", "The remaining notes are on the crystal's structure and ground state.", "A partly filled 5f shell has several states in r²SCAN, and a calculation can end in one that is up to 0.1 eV per atom above the lowest, with another gap and another ranking of the magnetic orders. In our tests, r²SCAN's volumes for metals with moments on uranium, plutonium or americium ran from 6% too small to 15% too large.", "The ground state's moments on neptunium are the spins alone, without the orbital moments that spin–orbit coupling brings. The real moments on neptunium, and their order, may be quite different, and in many such metals they vanish.", "r²SCAN can give a metal moments that are too large, or that the real one lacks, and can choose the wrong order."], "caution": "The crystal's structure or ground state is in some doubt; see the notes after the results.", "structure": {"cell": {"a": 6.528, "b": 11.711, "c": 6.365, "beta": 110.03}, "sites": [["Ba", "4g", 0, 0.1697, 0], ["La", "2c", 0, 0, 0.5], ["La", "4h", 0, 0.3503, 0.5], ["Np", "2b", 0, 0.5, 0], ["N", "4i", 0.2969, 0, 0.2679], ["N", "8j", 0.2036, 0.3753, 0.2248]], "relaxed_in": "r²SCAN", "starting_structure": "a calculated one from the Alexandria database"}, "values": {"mean_charges_e": {"Ba": 1.3, "La": 1.68, "Np": 2.22, "N": -1.65}, "charges_of_unlike_sites_e": {"La1": 1.74, "La2": 1.65, "N1": -1.69, "N2": -1.62}, "mean_basin_volumes_Å3": {"Ba": 24.7, "La": 22.0, "Np": 16.0, "N": 16.2}}, "ground_state": {"method": "r²SCAN", "program": "our DFT code", "energy_above_hull_meV_per_atom": 59, "magnetic_order": "ferromagnetic", "kind_of_order_is_decided_in_this_method": false}, "notes_on_the_results": {"notes": ["The remaining notes are on the crystal's structure and ground state.", "The magnetic order is undecided, since the lowest states are too close to rank with confidence.", "The ground state's Fermi level lies about 0.5 eV above a gap of about 0.7 eV, with 1 electron between them for every 12 atoms. DFT can miss strong correlation in the 5f bands of neptunium, so the real states at the Fermi level may be quite different."]}, "run_times": {"this_property": ["Our DFT code, r²SCAN single point with Bader charges (12 atoms, 432 k-points, spin-polarised): 1.8 min on 16 vCPUs (Intel Xeon)."]}}